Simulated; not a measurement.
{"formula": "SrTiSiO5", "space_group": "C2/c", "property": "point defect", "of": {"defect": "O vacancy", "site": ["O", "8f", 0.1892, 0.4262, 0.9047]}, "method": {"name": "r²SCAN supercell at one k-point, searched from several starting structures in PBEsol, corrected for its size, and set against HSE06's band edges", "program": "VASP 6.6.1, with our DFT code for the band edges and the permittivity, and pydefect 0.10.1 for the correction", "known_error": "Seven anion vacancies' levels were 0.6 eV from measured ones on average; formation energies were 0.5 eV off for Schottky and Frenkel pairs, nearly all in halides, and a like calculation of neutral oxygen vacancies was 0.8 eV off."}, "notes": ["Only the nearest neighbours are listed, so longer bonds may be left out. In such a compound of Ti, HSE06's gap may be too wide as well as too narrow, and the levels' depths err with it. The edges' error also passes into the formation energies of charged states, and of those with a shallow or localised carrier.", "The remaining notes are on the crystal's structure and ground state.", "In a wide-gap oxide of Ti, V, Nb, Ta, Mo or W, the gap in r²SCAN is typically 0 to 15% below the measured edge of absorption, by our tests."], "caution": "Some of these results are doubtful; see the notes after them.", "structure": {"cell": {"a": 6.701, "b": 8.917, "c": 7.115, "beta": 113.64}, "sites": [["Sr", "4e", 0, 0.3314, 0.25], ["Ti", "4a", 0, 0, 0], ["Si", "4e", 0, 0.6858, 0.25], ["O", "4e", 0, 0.0611, 0.25], ["O", "8f", 0.0929, 0.2091, 0.6133], ["O", "8f", 0.1892, 0.4262, 0.9047]], "relaxed_in": "r²SCAN", "starting_structure": "a calculated one from the Alexandria database"}, "values": {"host_band_gap_eV": 4.52, "stable_charges": [2, 1, 0], "further_charges_may_be_stable": true, "transition_levels": [{"charges": "+2/+1", "above_valence_band_eV": null, "below_conduction_band_eV": null}, {"charges": "+1/0", "above_valence_band_eV": null, "below_conduction_band_eV": null}], "formation_energy_with_fermi_level_at_valence_band_top_eV": {"+2": -6.92, "+1": null, "0": null}, "formation_energy_with_fermi_level_in_mid_gap_eV": -2.4, "growth_for_these_energies": {"favours_the_defect": "most", "chemical_potentials_from_elements_at_0_K_eV": {"O": -4.42}, "in_equilibrium_with": ["solid SrSiO₃ from the Materials Project", "solid Sr₄Ti₅Si₄O₂₂ from the Materials Project", "solid Ti₅Si₃O (structure by analogy)", "solid Sr₂Ti₁₃O₂₂ (structure by analogy)"]}, "opposite_growth": {"chemical_potentials_from_elements_at_0_K_eV": {"O": -1.1}, "in_equilibrium_with": ["O₂ gas at 1000 K and 1 bar"], "adds_to_formation_energy_eV": 3.32}, "unpaired_electrons": {"+2": 0, "+1": 1}}, "ground_state": {"method": "r²SCAN", "program": "our DFT code", "energy_above_hull_meV_per_atom": 4, "magnetic_order": "none"}, "notes_on_the_results": {"notes": ["Charges from +2 to 0 were calculated, in a supercell of 80 atoms whose images lie 10.0 Å apart. There, at one mean-value k-point, away from Γ, VASP relaxed ten defect structures with PBEsol, and then, with r²SCAN, the best at each charge that the defect held. A relaxation stops, often at its first step in the second functional, once it is predicted to gain under 4 meV more in the first or 8 meV in the second, and that gain is counted. One that runs out of steps may have up to 50 meV left. The size correction (after Kumagai and Oba) uses a static permittivity of 15 to over 200 by axis. Of three sites it is on the one that is lowest at a charge of +2, by 0.05 and 2.35 eV in PBEsol. Its other charges were started only there, and on another site its levels may differ.", "Aligned by the mean electrostatic potential, HSE06's valence-band top lies 0.75 eV below r²SCAN's, and its conduction-band bottom 0.45 eV above r²SCAN's, whose gap is 3.31 eV with the supercell's settings. Unless it is said below, a deep level stays put while those edges move, so its depth changes by that edge's shift.", "It isn't known whether the defect can turn negative.", "At a charge of +2, one Si atom nearby moves 1.0 Å away from the site, and then has 4 O at 1.61 to 1.72 Å. At a charge of +1 the defect has the localised electron. 88% of its orbital is on one Ti. The Ti's 5 bonds to O, of 1.80 to 2.04 Å, lengthen by between 0.05 and 0.11 Å.", "At a charge of 0 it or the atoms near it can rearrange, but the best such structure that was found misses being stable by 0.26 eV where it comes nearest: its nearest Si (at first 1.64 Å away) moves about 0.1 Å inwards.", "These energies put the crystal 4 meV per atom above its competing phases of other formulas, which is within the functional's error, so it is taken as level with them, which narrows the chemical potentials' range or fixes them.", "The following capture's numbers are only for information, and aren't settled, since the energy of one of its two charges isn't. At a charge of +1 the defect can capture a hole from the valence-band top, which frees 3.74 eV. The atoms then move, by 1.7 amu^½ Å in mass-weighted distance, and give 1.08 eV to phonons, so the emission peaks at 2.65 eV. Of that relaxation, 0.43 eV is the correction for the cell's size, mostly for the ions' polarisation beyond it. The motion and its forces are only those within the cell. By the forces that set off that motion, the phonons' mean energy is 90 meV, and so the Huang–Rhys factor is 12. That makes the band 0.73 eV wide at half its height in the cold, and 0.76 eV at 300 K. The two states' parabolas cross 1.6 eV up, which is the classical barrier to capture without light. Any error in HSE06's gap passes into these energies.", "These further numbers aren't settled. By r²SCAN's own states, at +2, +1 and 0, without the trapped one, the metastable (+1/0) lies 1.01 eV below the conduction-band bottom, and (+2/0) lies 0.27 eV below the conduction-band bottom.", "An electron traps itself beside it by 0.79 eV, and in the perfect crystal by 0.64 eV, so the defect hardly binds it, and the energy and levels at a charge of +1 aren't counted.", "These numbers aren't settled, and are only for information. With the Fermi level at the valence-band top, the formation energy came out at −3.19 eV at a charge of +1 and 1.32 eV or less at 0. A bound isn't a run's energy, but that of the next charge with a weakly bound carrier added. A localised carrier's energy is from an orbital of the distorted cell without it, and moves with its band edge from r²SCAN to HSE06. Counted from the valence-band top, the runs put the level (+2/+1) at 3.74 eV.", "O₂ is taken as no richer than at 1000 K and 1 bar, and all else is at 0 K. With the Fermi level less than 3.46 eV above the valence-band top its energy is below zero, so it would form until it had pushed the Fermi level back."]}, "run_times": {"this_property": ["Our DFT code, r²SCAN single point (16 atoms, 48 k-points): 9 s on 4 vCPUs (AMD EPYC).", "Our DFT code, HSE06 single point with band energies (16 atoms, 30 k-points, bands at 5 k-points): 71 s on 16 vCPUs (AMD EPYC).", "Our DFT code, r²SCAN single point with band energies (16 atoms, 120 k-points, bands at 4 k-points): 14 s on 4 vCPUs (AMD EPYC).", "Our DFT code, r²SCAN DFPT Γ-point phonons, permittivity and Born charges with their ground state (16 atoms, 48 k-points, further k-points of its own for the field's response): 31 s on 16 vCPUs (AMD EPYC).", "Our DFT code, r²SCAN DFPT Γ-point phonons with their ground state (16 atoms, 192 k-points): 63 s on 16 vCPUs (AMD EPYC).", "pydefect, finite-size charge corrections, 11 runs: 3 to 14 s each on 4 vCPUs (AMD EPYC), summing to 55 s.", "Its runs, timed or not, include those on the perfect crystal, and any on an element, but not those behind its hull of competing phases."]}}